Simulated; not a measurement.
{"formula": "Sr2Rh3PtSb4", "space_group": "P-4m2", "property": "plasma frequency and Fermi velocity", "method": {"name": "r²SCAN", "program": "The DFT code and BoltzTraP2 26.3.1", "known_error": "In our tests on 28 metals, its plasma frequencies missed the measured ones by 13% in the median and were mostly too high, most of all in the magnets Fe and FeSn, at 1.7 and 2.6 times the measured."}, "notes": ["BoltzTraP2 interpolated the bands from 594 irreducible k-points. The sums over the Fermi surface are at 300 K, without spin–orbit coupling. The plasma frequency is Drude's, unscreened. All electrons are taken to have one mean free path λ, which isn't calculated. Correlations that make electrons heavier are left out."], "structure": {"cell": {"a": 4.642, "c": 10.398}, "sites": [["Sr", "2g", 0, 0.5, 0.248], ["Rh", "1a", 0, 0, 0], ["Rh", "2g", 0, 0.5, 0.6197], ["Pt", "1b", 0.5, 0.5, 0], ["Sb", "1c", 0.5, 0.5, 0.5], ["Sb", "1d", 0, 0, 0.5], ["Sb", "2g", 0, 0.5, 0.8718]], "relaxed_in": "r²SCAN", "starting_structure": "a calculated one from the Alexandria database"}, "values": {"plasma_frequency_eV": 4.19, "rms_fermi_velocity_1e5_m_per_s": 5.37, "resistivity_times_mean_free_path_1e-16_ohm_m2": 15.9, "lowest_plasma_frequency_eV": 2.63, "highest_plasma_frequency_eV": 4.78, "resistivity_times_mean_free_path_along_best_axis_1e-16_ohm_m2": 11.9, "resistivity_times_mean_free_path_along_worst_axis_1e-16_ohm_m2": 46.3}, "ground_state": {"method": "r²SCAN", "program": "dft", "energy_above_hull_meV_per_atom": 32, "magnetic_order": "none"}, "notes_on_the_results": {"notes": ["The plasma frequency is 4.78 eV in the ab plane and 2.63 along c, with a root mean square of 4.19. On their own k-mesh, these sums have 0.52 states per eV and atom at the Fermi level.", "The resistivity times λ is 11.9 × 10⁻¹⁶ Ω m² in the ab plane and 46.3 along c, with a harmonic mean of 15.9."]}, "run_times": {"this_property": ["r²SCAN single point with band energies (10 atoms, 196 k-points, bands at 40 k-points): 28 s on 4 vCPUs (Intel Xeon).", "r²SCAN single point with band energies, 6 runs (10 atoms, 196 k-points): from 17 s (bands at 105 k-points) to 45 s (bands at 320 k-points) on 16 vCPUs (AMD EPYC), summing to 3.0 min.", "BoltzTraP2, band interpolation and Boltzmann transport, 4 runs (10 atoms, 7 bands): from 6 s (40 irreducible k-points) to 10 s (594 irreducible k-points) on 4 vCPUs (Intel Xeon), summing to 29 s.", "Together these used 52 vCPU-minutes."]}}